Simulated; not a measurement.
{"formula": "SnGeTe2", "space_group": "Pm", "property": "band gap", "method": {"name": "HSE06, without phonons or spin–orbit coupling, but for the values that name the coupling", "program": "dft"}, "notes": ["The change that spin–orbit coupling makes to the gap is from HSE06 made self-consistent with it.", "The gap with the coupling is the one to compare with measurement.", "In our tests on 16 gaps under 4 eV, HSE06 with the coupling was 0.2 eV narrower than measured on average, and it can be 1 eV narrower in an ionic crystal.", "Coordinates of k are in the reciprocal axes of the conventional cell."], "caution": "Some of these results are doubtful; see the notes after them.", "structure": {"cell": {"a": 4.478, "b": 4.32, "c": 6.234, "beta": 92.43}, "sites": [["Sn", "1a", 0, 0, 0], ["Ge", "1b", 0.4589, 0.5, 0.5198], ["Te", "1a", 0.0429, 0, 0.4858], ["Te", "1b", 0.5253, 0.5, 0.9706]], "relaxed_in": "r²SCAN+rVV10", "starting_structure": "an ordered model of a disordered alloy, made by putting other elements into a structure from the Materials Project or the Crystallography Open Database and relaxing it with the learned potential PET-OMat"}, "values": {"band_gap_eV": 0.25, "gap_type": "direct", "valence_top_at": "zone-boundary point k = (0, 0.5, 0.5)", "conduction_bottom_at": "zone-boundary point k = (0, 0.5, 0.5)", "least_direct_gap_eV": 0.25, "band_gap_with_spin_orbit_eV": 0.12, "least_direct_gap_with_spin_orbit_eV": 0.12}, "ground_state": {"method": "r²SCAN+rVV10", "program": "dft", "energy_above_hull_meV_per_atom": 34, "band_gap_eV": 0.14, "band_gap_with_spin_orbit_eV": 0.0, "magnetic_order": "none"}, "notes_on_the_results": {"notes": ["In so narrow a gap the coupling may have inverted the bands, which this calculation doesn't check."], "on_the_method": {"known_error": "In our tests on 27 semiconductors to which it gave under 1 eV, HSE06 missed the measured gap by 0.2 eV on average."}}, "run_times": {"this_property": ["HSE06 single point with band energies, 3 runs (4 atoms, 144 k-points, bands at 5 k-points): 19 to 25 s each on 16 vCPUs (AMD EPYC), summing to 64 s.", "HSE06+SOC single point with band energies, 4 runs (4 atoms, 144 k-points): from 2.5 min (bands at 1 k-point) to 2.9 min (bands at 9 k-points) on 16 vCPUs (AMD EPYC), summing to 11 min.", "Together these used 3.1 vCPU-hours."]}}